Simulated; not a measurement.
{"film": "amorphous In–Ga–Zn oxide (In:Ga:Zn = 5:1:6)", "defect": "an oxygen vacancy", "method": "Plane-wave PAW DFT in VASP 6.6.1, with the potentials In_d, Ga_d_GW, Zn, O and H, at 450 eV, in a periodic amorphous cell of about 72 metal atoms, made self-consistent at the one k-point (¼, ¼, ¼). Each run begins with a rough one in PBEsol, which in a charged cell gives a BRMIX warning, as it starts from neutral atoms. Every run is a single point at a structure that r²SCAN relaxed in our DFT code, in a cell that a learned potential had quenched. A defect's structure is a minimum from a search about one site. It needn't be the lowest there, nor its charge the stable one. The cell has one defect for about 100 O, and a uniform background cancels any charge. Its O are matched to the perfect film's by the least movement, which also names any vacant site, and a distance from the defect is from the nearest of that site and its H. The O K edge is the absorption of X-rays by one O's 1s electron, in the dipole approximation, as the mean of three polarisations. The cell is made self-consistent, without spin, with a whole 1s electron or half of one taken from that O and from the cell, in the meta-GGA r²SCAN or LAK. With that density held, the empty levels are found at four special k-points. A line's energy is its level, plus the cost in total energy of the whole hole in the same functional, plus one constant for each method, which puts crystalline ZnO's highest peak at 537.6 eV, the median of seven published spectra, which span 1.1 eV. Lines are Gaussians, 1 eV wide at half height, and there are no vibrations or excitations of a second electron. Everything is for 528 to 548 eV. The edge is where the cross-section first reaches 0.25 Mb, the mean energy is weighted by it, and a peak is a maximum that stands out by 3% of the highest. An initial-state shift is the depth of r²SCAN's 1s level with no hole, less the mean in the perfect cell. For that, the levels of the half of the atoms that lie furthest from the defect are aligned with the perfect cell's. The O is the hydroxyl's, or at a vacancy the one within 4 Å whose level the vacancy changes most, up or down. It's compared with the O at the same site of the perfect film. A film's spectrum would be the mean over all its O. In, Ga and Zn count as bonded to O within 2.65, 2.35 and 2.5 Å, and to H within 2.45, 2.2 and 2.25, and H to O within 1.3.", "film's_making": "The film is modelled by 7 cubic, periodic and stoichiometric cells of 162 atoms, with no surface and no hydrogen of their own. A learned potential cooled each from a melt, at 10 K/ps from 1,900 to 700 K, at no pressure. 1 more of this film's cells was dropped for beginning to crystallise. r²SCAN relaxed the cells to zero pressure, though a cube keeps a shear stress of about 1 GPa, and aged them: it put a vacancy (neutral, and +2) or a proton at each O, or a hydride beside each metal atom, relaxed, undid that and relaxed again, and kept any form that was over 0.04 eV lower with no O–O or metal–metal bond. A wider search can still find lower ones. A sputtered or ALD film isn't made so, and its structure may differ.", "known_errors": "At three sites in r²SCAN with a whole hole, a 3×3×3 mesh in place of the four k-points changed the cross-section by 1% on average, and moved the edge and peaks by at most 0.1 eV, though a faint peak can come or go. No larger cell was tried, and no second code has repeated a spectrum.", "lab_check": "Six measured peaks of crystalline β-Ga₂O₃, In₂O₃ and Mg(OH)₂ were compared with our nearest ones. On the scale that we had fixed beforehand, from the highest peaks of ZnO and MgO, r²SCAN's with a whole hole were 1.0 eV off on average, or 30% of the peaks' spacing, which misses our bar of 15%. That matched different peaks of MgO, so after seeing the spectra we set the scale here on ZnO alone. On it the miss is 0.5 eV (15%) with a whole hole in either functional, which is no fresh test. Half a hole does as well on the oxides, but gives no separate first peak in the hydroxide. The heights weren't checked, and we found no measured spectrum of a film like these or of a defect.", "series": "O K edges: oxygen vacancies in amorphous In–Ga–Zn oxide (In:Ga:Zn = 5:1:6)", "cell": {"name": "cell 1, site 138", "atoms_with_no_defect": "In30 Ga6 Zn36 O90", "side_Å": 12.66, "film's_density_g/cm³": 6.14}, "charge": "0", "metals_about_the_vacant_site_in_the_perfect_film": "InGaZn", "atoms_within_4_Å_of_the_defect_or_described_below,_by_their_numbers_in_this_cell,_xyz_in_Å": "the vacant site: 0.00 0.00 0.00; Ga 30: 0.04 0.70 -1.35; Zn 37: -1.57 -0.69 0.03; In 14: 1.91 0.37 1.41; O 123: 2.40 -1.20 0.22; O 106: 0.35 0.52 2.72; O 124: 1.92 1.09 -1.74; O 93: -1.55 -2.39 -1.03; O 160: -0.24 2.64 -1.49; O 156: -1.25 0.19 -2.78; O 84: -2.20 -1.51 1.75; Zn 38: -0.94 -0.82 2.97; O 154: 1.70 2.44 1.28; O 105: -3.26 0.18 -0.57; In 21: 3.30 -0.64 -1.61; Zn 53: -1.66 -1.77 -2.85; In 20: 1.59 3.36 -0.61; In 2: -0.18 -3.82 -0.54; O 158: 1.89 -2.01 -2.74; Zn 44: -1.93 3.39 -0.44; Zn 48: -3.08 1.07 -2.26", "about_this_form": ["In r²SCAN this form's highest filled level lies 0.3 to 0.7 eV under the conduction edge. "], "O": "atom 156", "is": "the most changed O within 4 Å", "neighbours_(and_how_many_O_each_metal_has)": "Zn at 1.96 Å (4 O), Ga at 1.99 Å (3 O), Zn at 2.00 Å (4 O), Zn at 2.09 Å (4 O)", "from_the_defect_Å": 3.05, "in_the_perfect_film": "Ga at 1.88 Å (4 O), Zn at 2.00 Å (4 O), Zn at 2.01 Å (4 O), Zn at 2.18 Å (4 O)", "moved_from_there_Å": 0.1, "initial-state_shift_in_r²SCAN_eV": 0.36, "of_which_the_change_from_the_perfect_film_eV": -0.42, "absorption_in_the_perfect_film": {"cross-section_in_Mb_at_every_0.5_eV_from_528_eV": {"r²SCAN, whole hole": "0.00 0.00 0.00 0.00 0.00 0.00 0.01 0.03 0.09 0.20 0.45 0.79 1.05 1.15 1.13 1.08 1.05 1.06 1.12 1.05 0.92 0.77 0.61 0.48 0.38 0.33 0.32 0.29 0.25 0.25 0.27 0.27 0.29 0.34 0.38 0.37 0.40 0.47 0.48 0.42 0.39", "r²SCAN, half a hole": "0.00 0.00 0.00 0.00 0.00 0.01 0.02 0.06 0.12 0.24 0.40 0.59 0.82 1.09 1.20 1.11 1.10 1.22 1.34 1.38 1.32 1.11 0.90 0.71 0.56 0.48 0.42 0.36 0.33 0.33 0.32 0.33 0.36 0.40 0.40 0.42 0.51 0.55 0.50 0.45 0.44", "LAK, whole hole": "0.00 0.00 0.00 0.00 0.00 0.00 0.01 0.04 0.10 0.23 0.49 0.83 1.03 1.08 1.06 1.04 1.03 1.04 1.06 0.96 0.86 0.74 0.60 0.48 0.38 0.32 0.31 0.28 0.24 0.23 0.26 0.27 0.28 0.33 0.37 0.37 0.39 0.45 0.47 0.42 0.39"}, "peaks_in_eV_(and_Mb)": {"r²SCAN, whole hole": "534.6 (1.16), 537.0 (1.12), 546.8 (0.49)", "r²SCAN, half a hole": "534.9 (1.20), 537.6 (1.38), 546.4 (0.55)", "LAK, whole hole": "534.5 (1.08), 536.9 (1.06), 546.8 (0.47)"}, "edge_eV": {"r²SCAN, whole hole": 532.63, "r²SCAN, half a hole": 532.55, "LAK, whole hole": 532.56}, "mean_energy_eV": {"r²SCAN, whole hole": 538.53, "r²SCAN, half a hole": 538.8, "LAK, whole hole": 538.5}}, "absorption_with_the_defect": {"cross-section_in_Mb_at_every_0.5_eV_from_528_eV": {"r²SCAN, whole hole": "0.00 0.00 0.00 0.00 0.00 0.02 0.05 0.10 0.19 0.36 0.56 0.71 0.82 0.86 0.91 1.07 1.20 1.25 1.11 0.95 0.85 0.71 0.58 0.46 0.40 0.38 0.34 0.29 0.27 0.27 0.27 0.30 0.34 0.34 0.34 0.36 0.41 0.41 0.39 0.39 0.42", "r²SCAN, half a hole": "0.00 0.00 0.00 0.00 0.02 0.05 0.09 0.15 0.26 0.40 0.52 0.66 0.77 0.78 0.86 1.04 1.29 1.41 1.38 1.34 1.16 0.96 0.79 0.68 0.60 0.51 0.43 0.38 0.35 0.33 0.35 0.38 0.39 0.37 0.39 0.45 0.47 0.43 0.42 0.45 0.47", "LAK, whole hole": "0.00 0.00 0.00 0.00 0.00 0.02 0.05 0.11 0.21 0.41 0.58 0.70 0.81 0.85 0.92 1.05 1.16 1.17 1.01 0.88 0.81 0.69 0.56 0.45 0.39 0.37 0.33 0.28 0.26 0.26 0.26 0.29 0.32 0.34 0.33 0.35 0.40 0.40 0.38 0.38 0.41"}, "peaks_in_eV_(and_Mb)": {"r²SCAN, whole hole": "536.4 (1.26)", "r²SCAN, half a hole": "536.4 (1.41), 545.8 (0.47)", "LAK, whole hole": "536.3 (1.19)"}, "edge_eV": {"r²SCAN, whole hole": 532.2, "r²SCAN, half a hole": 531.95, "LAK, whole hole": 532.11}, "mean_energy_eV": {"r²SCAN, whole hole": 538.45, "r²SCAN, half a hole": 538.63, "LAK, whole hole": 538.41}}, "change_from_the_perfect_film_eV": {"edge": {"r²SCAN, whole hole": -0.42, "r²SCAN, half a hole": -0.6, "LAK, whole hole": -0.45}, "mean energy": {"r²SCAN, whole hole": -0.07, "r²SCAN, half a hole": -0.17, "LAK, whole hole": -0.09}}, "run_times": ["r²SCAN ground state, with core levels and field gradients, in VASP, 2 runs (161 to 162 atoms): 756 to 877 s each on 16 vCPUs (AMD EPYC).", "r²SCAN single point with a core hole, and its absorption at that density, in VASP, 2 runs (161 to 162 atoms): 2,074 to 2,111 s each on 16 vCPUs (AMD EPYC).", "r²SCAN single point with half a core hole, and its absorption at that density, in VASP, 2 runs (161 to 162 atoms): 1,742 to 2,125 s each on 16 vCPUs (AMD EPYC, Intel Xeon).", "LAK single point with a core hole, and its absorption at that density, in VASP, 2 runs (161 to 162 atoms): 1,720 to 2,829 s each on 16 vCPUs (AMD EPYC, Intel Xeon).", "LAK ground state, with core levels and field gradients, in VASP, 2 runs (161 to 162 atoms): 500 to 714 s each on 16 vCPUs (AMD EPYC)."]}